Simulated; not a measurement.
{"formula": "Cu3Au", "space_group": "Pm-3m", "property": "the elastic constants, and the bulk, shear and Young's moduli, in a hybrid", "method": {"name": "small strains in a hybrid, starting from the crystal as relaxed in PBE0", "program": "dft", "run_in": "PBE0", "in_general": "The crystal is strained slightly along each independent direction, in the hybrid that relaxed it and its own magnetic order. Each cell's atoms are relaxed on a coarse k-mesh, and r²SCAN's change of stress on a fine one corrects for that, except in a magnetic or correlated insulator, or where a strain nearly closes r²SCAN's gap. The moduli are Hill's means at 0 K. The DFT code relaxes the crystal and each strained cell's atoms, and gives the stresses. Our own scripts combine them and fit the constants.", "caveats": ["Those differ slightly, which adds to the error of any difference between the runs, and can by itself fail a check.", "It also exists as a random alloy. This is the ordered form, which has the same cubic axes."]}, "caution": "Some of these results are doubtful; see the notes after them.", "values": {"bulk_modulus_in_GPa": 137, "shear_modulus_in_GPa": null, "Young's_modulus_in_GPa": null}, "structure": {"cell": {"a": 3.77}, "sites": [["Cu", "3c", 0, 0.5, 0.5], ["Au", "1a", 0, 0, 0]], "relaxed_in": "PBE0", "starting_structure": "a measured one from the Crystallography Open Database"}, "notes_on_the_results": {"notes": ["There are no reliable elastic constants in PBE0. The stiffness against some strain depends too strongly on the k-mesh. With 686 k-points on the coarse mesh in place of 500, the bulk and shear moduli are 137 and 49.5 GPa, and single strains' stiffnesses move by up to 87%.", "A linear fit to the stresses all the same gives, in GPa, C₁₁ = 159, C₁₂ = 126, C₄₄ = 68.7 (atoms relaxed under strains of about 2%). Hill's mean of those gives a bulk modulus of 137 GPa and a shear modulus of 39.1 GPa. These numbers may be far off, and don't count as results.", "Of them, the bulk modulus does hold on both meshes."], "on_the_method": {"caveats": ["There are no reliable elastic constants in PBE0. The stiffness against some strain depends too strongly on the k-mesh. With 686 k-points on the coarse mesh in place of 500, the bulk and shear moduli are 137 and 49.5 GPa, and single strains' stiffnesses move by up to 87%."]}}, "run_times": {"this_calculation": ["r²SCAN relaxation in a fixed cell for the elastic constants, 3 runs (4 atoms, 20×20×20 k-mesh, 1 step): 8 to 43 s each on 16 vCPUs, summing to 82 s.", "PBE0 relaxation in a fixed cell for the elastic constants, 2 runs (4 atoms, 500 k-points, 1 step): 39 s to 2.4 min each on 16 vCPUs.", "r²SCAN single point for the elastic constants, 4 runs (4 atoms): from 5 s (500 k-points) to 6 s (686 k-points) on 4 vCPUs (AMD EPYC), summing to 22 s.", "r²SCAN single point for the elastic constants, 2 runs (4 atoms, 20×20×20 k-mesh): 13 to 25 s each on 16 vCPUs.", "PBE0 single point for the elastic constants, 2 runs (4 atoms, 686 k-points): 66 to 80 s each on 16 vCPUs.", "Together these used 2.0 vCPU-hours."]}}